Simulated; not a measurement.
{"formula": "Ti4GeC3", "space_group": "P6_3/mmc", "property": "band gap", "method": {"name": "HSE06, without phonons or spin–orbit coupling", "program": "dft", "known_error": "In our tests HSE06 closed several narrow gaps, of up to 0.3 eV, and an optical one of 0.75 eV. A zero can also be false where the real crystal has a lower symmetry."}, "values": {"band_gap_eV": 0.0}, "structure": {"cell": {"a": 3.088, "c": 22.748}, "sites": [["Ti", "4e", 0, 0, 0.1583], ["Ti", "4f", "1/3", "2/3", 0.0527], ["Ge", "2c", "1/3", "2/3", 0.25], ["C", "2a", 0, 0, 0], ["C", "4f", "1/3", "2/3", 0.6114]], "relaxed_in": "r²SCAN", "starting_structure": "a calculated one from the Materials Cloud three-dimensional crystals database, as copied in the data set Massive Atomic Diversity"}, "ground_state": {"method": "r²SCAN", "program": "dft", "energy_above_hull_meV_per_atom": 0, "band_gap_eV": 0.0, "magnetic_order": "none"}, "run_times": {"this_property": ["HSE06 single point with band energies (16 atoms, 162 k-points, bands at 5 k-points): 1.9 min on 16 vCPUs (AMD EPYC)."]}}